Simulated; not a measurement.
{"formula": "SrRuO3", "space_group": "Pm-3m", "property": "core-level shift in X-ray photoemission", "of": {"line": "Sr 3d", "reference": "strontium, in space group 225"}, "method": {"name": "r²SCAN without spin–orbit coupling, with a core electron lifted to the Fermi level on one atom in a supercell of 40 atoms, and the valence electrons relaxed (ΔSCF). Our own script subtracts the reference crystal's result", "program": "VASP 6.6.1", "known_error": "Our only tests on magnets were ten lines of Fe, Co, Ni, NiO, Co₃Sn₂S₂, CuBi₂O₄ and VN (to which r²SCAN gives moments), of which divalent Cu's lay 1.5 eV below the measured one, and the others from 0.7 below to 0.4 above, while in ionic oxides without moments most lines were about 1 eV too high."}, "notes": ["A positive shift is a higher binding energy than the reference's. The initial-state part is from the level's depth in the ground state, and the screening part is positive where the hole is screened less well than in the reference. Satellites, vibrations and surfaces are left out.", "The level's depth is from the crystal's own cell, and the screening part from two runs of the supercell with the same settings, with the hole and without. There the hole's atom is a species of its own, and the others may have softer PAW files.", "The reference was calculated at its measured structure.", "The remaining notes are on the crystal's structure and ground state.", "A real form can lie above another if it is made at high pressure or temperature. DFT can also misrank two forms, as r²SCAN puts rutile above anatase, and hcp Co above bcc.", "Without a U, r²SCAN can turn an insulating oxide or halide with moments into a metal.", "r²SCAN can give a metal moments that are too large, or that the real one lacks, and can choose the wrong order."], "caution": "Some of these results are doubtful; see the notes after them.", "values": {"binding_energy_from_the_fermi_level_eV": 133.14, "binding_energy_shift_eV": -1.06, "initial_state_part_eV": -2.21, "screening_part_eV": 1.15, "counted_from": "the Fermi level", "reference_counted_from": "the Fermi level"}, "structure": {"cell": {"a": 3.938}, "sites": [["Sr", "1a", 0, 0, 0], ["Ru", "1b", 0.5, 0.5, 0.5], ["O", "3c", 0, 0.5, 0.5]], "relaxed_in": "r²SCAN", "starting_structure": "a calculated one from the Materials Project"}, "ground_state": {"method": "r²SCAN", "program": "our DFT code", "energy_above_hull_meV_per_atom": 26, "magnetic_order": "ferromagnetic"}, "notes_on_the_results": {"notes": ["The spins were started in the crystal's ferromagnetic order. The reference, strontium, is calculated with no moments allowed, so any shift includes what the moments themselves do.", "A magnetic oxide or halide that has no gap here may be a false metal, whose orbitals can rearrange throughout the supercell once the hole lowers the symmetry, and so make the hole too cheap. A cell of 20 atoms gives the same cost within 0.1 eV, which shows no sign of such a rearrangement. It doesn't tell whether the real crystal has a gap.", "The remaining notes are on the crystal's structure and ground state.", "The crystal lies 26 meV per atom above another structure of this formula, one from the Materials Project in space group Pnma.", "The ground state leaves out spin–orbit coupling, which is strong on Ru, and can change or remove the moments, and with them the order and any gap."]}, "run_times": {"this_property": ["VASP, r²SCAN ground state with its core levels, 2 runs: 19 s (1 atom, 16×16×16 k-mesh) and 32 s (5 atoms, 1,458 k-points, spin-polarised) on 16 vCPUs (AMD EPYC).", "VASP, r²SCAN ΔSCF core-level binding energy from a ground state and a core-hole run, 3 runs: from 3.9 min (40 atoms, 54 k-points, spin-polarised) to 13 min (27 atoms, 16 k-points) on 16 vCPUs, summing to 21 min.", "Together these used 5.8 vCPU-hours.", "Its runs, timed or not, include those on its reference."]}}